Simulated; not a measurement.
{"formula": "BeGaAlSe4", "space_group": "I-4", "property": "electric field gradients and quadrupole couplings", "method": {"name": "r²SCAN", "program": "dft", "known_error": "In our tests on 74 crystals, 83 quadrupole couplings of various elements lay typically 10% from the measured ones, and within 25% four times in five, though small ones can be far off."}, "notes": ["The gradients are for atoms at rest. Vzz is the tensor's principal value of largest size. A coupling is the size of eQVzz/h, for the isotope's tabulated quadrupole moment Q (Stone, IAEA, INDC(NDS)-0833, 2021).", "The remaining notes are on the crystal's structure and ground state.", "The gap in r²SCAN is typically 20 to 30% too narrow, by our tests."], "values": {"sites": {"Be": {"Vzz_1e21_V_per_m2": 0.032, "asymmetry": 0.0, "isotope": "9Be", "quadrupole_coupling_size_MHz": 0.041, "highest_NQR_line_MHz": 0.021}, "Ga": {"Vzz_1e21_V_per_m2": -1.19, "asymmetry": 0.0, "isotope": "69Ga", "quadrupole_coupling_size_MHz": 4.91, "highest_NQR_line_MHz": 2.46}, "Al": {"Vzz_1e21_V_per_m2": 0.6, "asymmetry": 0.0, "Vzz_axis": "along c", "isotope": "27Al", "quadrupole_coupling_size_MHz": 2.13, "highest_NQR_line_MHz": 0.639}, "Se": {"Vzz_1e21_V_per_m2": -20.3, "asymmetry": 0.54}}}, "structure": {"cell": {"a": 5.38, "c": 10.846}, "sites": [["Be", "2a", 0, 0, 0], ["Ga", "2c", 0, 0.5, 0.25], ["Al", "2b", 0, 0, 0.5], ["Se", "8g", 0.2264, 0.2507, 0.8753]], "relaxed_in": "r²SCAN", "starting_structure": "a calculated one, made by putting other elements into a structure from the Materials Project or the Crystallography Open Database and relaxing it with the learned potential PET-OMat"}, "ground_state": {"method": "r²SCAN", "program": "dft", "energy_above_hull_meV_per_atom": 3, "magnetic_order": "none"}, "notes_on_the_results": {"notes": ["By Löwdin's projections, Al's p orbital along the axis of Vzz holds 0.52 electrons, and the two across it 0.55 each on average. These counts move charge from anions to cations, so they compare only between sites with like neighbours, and to about 0.03 electron. In our tests an imbalance of under 0.2 electron followed the gradient poorly."]}, "run_times": {"this_property": ["r²SCAN single point with electric field gradients (7 atoms, 245 k-points): 18 s on 4 vCPUs (Intel Xeon).", "r²SCAN single point (7 atoms, 245 k-points): 28 s on 4 vCPUs (Intel Xeon).", "Together these used 3.1 vCPU-minutes."]}}